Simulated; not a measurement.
{"formula": "Zn3MnSe4", "space_group": "I-42m", "property": "magnetocrystalline anisotropy and orbital moments", "method": {"name": "r²SCAN with spin–orbit coupling, in the projected form, by second variation", "program": "dft", "known_error": "On insulators with first-row d³ or high-spin d⁵ ions in our tests, it missed the measured anisotropy by up to 0.35 meV per magnetic atom. On eight of those in the DFT code, second variation missed by up to 0.13 meV, which was half of that crystal's measured value, and gave the wrong sign for one with a tiny anisotropy. r²SCAN has no unique form for spins that can tilt. On 60 random magnets with small cells, in the DFT code but with older PAW data and coarser k-meshes, the spin–orbit part in its multicollinear form, which we trust less, differed from the projected form's by a median of 21%, and had the other sign for 6. In the projected form, second variation came within 10% of self-consistent runs for 56 of the 58 of those that had both."}, "notes": ["These values belong to the calculated collinear order, which may well not be the real one, and another order would have others.", "In the calculated order, spins are opposed in half of the Mn–Mn pairs at 5.72 Å and in half at 7.00 Å. The real crystal's pattern can be another.", "The anisotropy is for 0 K, and includes the dipolar energy. We haven't tested the orbital moments against measurements.", "The remaining notes are on the crystal's structure and ground state.", "r²SCAN can choose the wrong magnetic order, or give one to a crystal that really has none."], "caution": "The crystal's structure or ground state is in some doubt; see the notes after the results.", "values": {"anisotropy_constant_MJ_per_m3": 0.012, "anisotropy_energy_meV_per_magnetic_atom": 0.014, "easy_axis": "a", "hard_axis": "[0 1 −0.28]", "direction_is_clear_of_the_known_error": false, "orbital_moments_μB": {"spins along a": {"Mn": 0.011}, "spins along [0 1 0.90]": {"Mn": 0.011}}}, "structure": {"cell": {"a": 5.72, "c": 11.429}, "sites": [["Zn", "2a", 0, 0, 0], ["Zn", "4d", 0, 0.5, 0.25], ["Mn", "2b", 0, 0, 0.5], ["Se", "8i", 0.2444, 0.2444, 0.1273]], "relaxed_in": "r²SCAN", "starting_structure": "a guess, made by putting other elements into another crystal's structure, and relaxing or resizing it with learned potentials"}, "ground_state": {"method": "r²SCAN", "program": "dft", "energy_above_hull_meV_per_atom": 12, "magnetic_order": "antiferromagnetic"}, "notes_on_the_results": {"notes": ["Spin–orbit coupling is added to the collinear state by second variation. In r²SCAN the spin moments within atomic spheres are Mn ±4.29 μB. Without spin–orbit coupling, and on a rough k-mesh, the gap is about 1.9 eV.", "The easiest direction comes out as a. Spins along [0 1 0.90] cost 0.0142 meV per magnetic atom more, and along [0 1 −0.28], the hardest, 0.0417. The barrier between the first two is K = 0.0121 MJ/m³. K is less than semilocal functionals usually miss by in an insulator, so which direction is easier isn't settled. The order has less symmetry than the crystal, and this is for the domain whose spins are reversed by the shortest step along b and kept by that along a.", "In meV per magnetic atom, the energy along [0 1 0.90] less that along a is made of +0.0040 from spin–orbit coupling in second variation and +0.0101 from the dipolar fields between the atoms (without a sample's shape). Half the change in each element's spin–orbit energy is Zn +0.0000, Mn +0.0018, Se +0.0021. That splits what two elements cause together equally between them, and would add up to the first part if second order were exact.", "Orbital moments are means over a site's atoms, projected on orthogonalised (Löwdin) atomic orbitals, in second variation, and positive where parallel to the atom's spin.", "The dipolar part is summed over the spin density of the run without spin–orbit coupling. It leaves out each atom's field on itself, taking an atom to be all the points that lie nearest to it. With touching spheres as the atoms, it would be +0.0102 meV per magnetic atom, in place of +0.0101.", "In its projected form, r²SCAN sees the spin density only along the direction that is being tested, so a tilt of the spins away from that direction has no exchange field.", "The finest k-mesh has 240 points, with a smearing of 0.05 eV. The directions are compared by their free energies at that smearing. The PAW data and the cutoff, of 528 eV, are the defaults of the DFT code.", "The remaining notes are on the crystal's structure and ground state.", "Without a U, the gap in r²SCAN of a compound with moments on an open d shell can be several times too narrow."]}, "run_times": {"this_property": ["r²SCAN single point (16 atoms, 30 k-points, spin-polarised): 54 s on 4 vCPUs (Intel Xeon).", "NumPy and SciPy, dipolar sum over the spin density: 17 s on 4 vCPUs (Intel Xeon).", "r²SCAN single point with force-theorem magnetic anisotropy, continued from the converged state, 2 runs (16 atoms, 30 k-points, spin-polarised): 3.2 min and 10 min (240-point k-mesh for the non-self-consistent bands) on 4 vCPUs (Intel Xeon).", "Together these used 58 vCPU-minutes."]}}